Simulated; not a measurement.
{"formula": "TaNbP", "space_group": "Pnma", "property": "relaxed structure and formation energy", "method": {"name": "r²SCAN", "program": "dft", "known_error": "On compounds other than oxides and halides in our tests, it missed measured formation enthalpies by 0.06 eV per atom and volumes by 1.6% on average. Its competing phases and elements may have used any of our builds. Put on one zero, their energies agreed within 0.13 meV per atom in nine of ten, but about one magnetic run in fifty ended in another state."}, "notes": ["A learned potential took the relaxation's first steps, and DFT finished it. No distortion of lower symmetry was looked for, except any that an order of spins or orbitals brings, so the crystal may be unstable against one.", "The values with spin–orbit coupling rest on a further run, with no atom moved. All the others leave it out.", "The hull is built from a list of measured and predicted phases of these elements, in the same method. Most of those were relaxed by a learned potential and then loosely by DFT, which in a few left the potential's cell as it was.", "In our tests the cohesive energies of 22 transition metals missed by 0.4 eV per atom on average, and a compound carries its elements' errors in proportion.", "The states at the Fermi level are averaged over about 0.1 eV.", "The formation energy is relative to bcc Ta, bcc Nb and black P (measured enthalpies usually start from red P or else from white P, which lies higher).", "Our list of phases has no other structure of this formula, so none was compared."], "values": {"formation_energy_eV_per_atom": -0.817, "energy_above_hull_meV_per_atom": 57, "cohesive_energy_eV_per_atom": 6.74, "band_gap_eV": 0.0, "states_at_fermi_level_per_eV_per_atom": 0.5, "unenhanced_sommerfeld_coefficient_mJ_per_K2_per_mol_of_atoms": 1.18, "density_g_per_cm3": 10.69, "volume_Å3_per_atom": 15.78, "magnetic_order": "none", "formation_energy_with_spin_orbit_eV_per_atom": -0.82, "band_gap_with_spin_orbit_eV": 0.0, "states_at_fermi_level_with_spin_orbit_per_eV_per_atom": 0.5, "dimensions_of_bonding": 3, "is_polar": false, "nearest_neighbours_Å": {"Ta–P": 2.49, "Nb–P": 2.61}, "neighbours": {"Ta": "4 P (2 at 2.49, 1 at 2.53 and 1 at 2.66 Å), 4 Ta (2 at 2.81 and 2 at 3.44 Å) and 6 Nb at 2.93 to 3.30 Å", "Nb": "5 P (2 at 2.61, 2 at 2.65 and 1 at 3.13 Å), 6 Ta at 2.93 to 3.30 Å and 6 Nb (2 at 3.32, 2 at 3.44 and 2 at 3.58 Å)", "P": "4 Ta (2 at 2.49, 1 at 2.53 and 1 at 2.66 Å) and 5 Nb (2 at 2.61, 2 at 2.65 and 1 at 3.13 Å)"}, "lowest_mixture_of_other_formulas": [{"formula": "Nb2P", "space_group": "Pmma", "share_of_atoms": 0.5, "formation_energy_eV_per_atom": -0.931, "structure_is_from": "the Materials Project"}, {"formula": "Ta2P", "space_group": "Pnnm", "share_of_atoms": 0.5, "formation_energy_eV_per_atom": -0.817, "structure_is_from": "the Materials Project"}], "energy_above_that_mixture_meV_per_atom": 57}, "structure": {"cell": {"a": 6.667, "b": 3.443, "c": 8.25}, "sites": [["Ta", "4c", 0.1505, 0.25, 0.0573], ["Nb", "4c", 0.0228, 0.25, 0.6712], ["P", "4c", 0.2695, 0.25, 0.349]], "relaxed_in": "r²SCAN", "before_relaxation": {"source": "a guess, made by putting other elements into another crystal's structure, and relaxing or resizing it with learned potentials", "space_group": "Pnma", "cell": {"a": 6.703, "b": 3.416, "c": 8.23}, "sites": [["Ta", "4c", 0.1481, 0.25, 0.0579], ["Nb", "4c", 0.0261, 0.25, 0.6697], ["P", "4c", 0.2647, 0.25, 0.3508]]}}, "notes_on_the_results": {"notes": ["Through its 4 P, Ta shares edges with 2 Ta and 6 Nb, and corners with 8 Ta (Ta–P–Ta 87 to 136°) and 8 Nb. Through its 5 P, Nb shares edges with 6 Ta and 6 Nb, and corners with 8 Ta and 8 Nb (Nb–P–Nb 138 to 142°).", "The relaxed crystal is itself among the listed phases, one built by analogy with a form of NbVP.", "No lower state came from starting with parallel or opposed spins."]}, "run_times": {"relaxation_and_ground_state": ["The learned potential PET-MAD, first guess at the structure, which DFT may not use (12 atoms): 16 s on 4 vCPUs (AMD EPYC).", "r²SCAN single point, 9 runs (12 atoms): from 10 s (168 k-points, light settings) to 29 s (168 k-points, spin-polarised, light settings) on 4 vCPUs (AMD EPYC), summing to 2.9 min.", "r²SCAN single point, 3 runs (spin-polarised, light settings): from 10 s (12 atoms, 168 k-points) to 24 s (24 atoms, 96 k-points) on 16 vCPUs (AMD EPYC), summing to 57 s.", "r²SCAN relaxation (12 atoms, 192 k-points, 7 steps): 12 s on 16 vCPUs (AMD EPYC).", "r²SCAN single point with band energies (12 atoms, 240 k-points, bands at 226 k-points): 11 s on 16 vCPUs (AMD EPYC).", "r²SCAN single point with density of states (12 atoms, 108 k-points, 864-point k-mesh for the density of states): 9 s on 16 vCPUs (AMD EPYC).", "r²SCAN+SOC single point with density of states (12 atoms, 108 k-points, 864-point k-mesh for the density of states): 31 s on 16 vCPUs (AMD EPYC).", "Together these used 45 vCPU-minutes."]}}